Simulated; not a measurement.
{"formula": "CsCuZrS3", "space_group": "Cmcm", "property": "the band gap in LAK, TASK, mTASK or HLE17, semilocal stand-ins for a hybrid", "method": {"name": "a meta-GGA made for gaps, starting from the crystal as relaxed in r²SCAN", "program": "VASP 6.6.1", "settings": {"functional": "TASK"}, "run_in": "TASK", "in_general": "Each meta-GGA is self-consistent on the ground state's structure and magnetic order, without spin–orbit coupling. Against measured gaps, our mean signed errors for s–p semiconductors and for insulators over 4.5 eV were: TASK +0.1 and −0.5 eV, mTASK +0.4 and +0.5, LAK −0.2 and −2.4, HLE17 −0.3 and −1.7, and r²SCAN −0.6 and −2.5. All were low for oxides with empty d shells, and TASK averaged −0.7 in oxides and fluorides. VASP gives the levels, and our own scripts find the band edges. Any check in GPAW calls Libxc through a wrapper of our own for LAK and HLE17, and makes some of its PAW files afresh."}, "structure": {"cell": {"a": 3.786, "b": 15.514, "c": 9.86}, "sites": [["Cs", "4c", 0, 0.258, 0.25], ["Cu", "4c", 0, 0.5338, 0.25], ["Zr", "4a", 0, 0, 0], ["S", "4c", 0, 0.9459, 0.25], ["S", "8f", 0, 0.3901, 0.5521]], "relaxed_in": "r²SCAN", "starting_structure": "a calculated one from the Alexandria database"}, "values": {"band_gap_in_TASK_in_eV": 1.25, "excess_of_the_least_direct_gap_over_the_band_gap_in_TASK_in_eV": 0}, "notes_on_the_results": {"notes": ["Band gap in TASK, by VASP, on the structure that r²SCAN gave: 1.25 eV, direct, at Γ.", "Band gap in r²SCAN itself, by our DFT code in the ground state: 0.87 eV, direct, at Γ."]}, "run_times": {"this_calculation": ["VASP, TASK ground state and band-edge search (12 atoms, 81 k-points): 6.4 min on 16 vCPUs (Intel Xeon)."]}}